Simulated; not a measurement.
{"series": "β-Hydride elimination from iBu in Sn(iBu)Z3, in the gas", "what_changes": "the ligand Z, which stays", "about": "These values are gathered from the members' own records, and the series may have further members that aren't given here. A pair of members is compared in the methods that have both. The methods disagree on it if two put it in opposite orders, each by more than any stated margin, and it's otherwise too close to tell if one is within that margin. Signs are counted likewise. A percentage is null where the mean size is within the margin. Agreement between methods doesn't show that they're right.", "quantities": [{"quantity": "the reaction's enthalpy at 298 K, in kJ/mol", "methods_and_checks": ["Single points, in Gaussian bases, on PBE0-D3(BJ) structures, with shared vibrational and spin–orbit terms. CCSD(T) is in a triple-zeta basis, with MP2's correction to quadruple zeta. A member may never have been made. The check that follows covers only the members that are marked as within it. On 16 measured enthalpies of reductive elimination (of H2, CH4, SiH4 or a halogen, mostly from groups 13 and 14), ωB97M-V is off by a mean of 11 kJ/mol (3.7%), and passes the marks that were set beforehand."], "members": [{"member": "SnH3(iBu) (Z = H)", "ωB97M-V": 84.8, "PBE0-D3(BJ)": 93.0, "r²SCAN-D4": 83.8, "ωB97M(2)": 87.9, "CCSD(T)": 87.3}, {"member": "SnMe3(iBu) (Z = Me)", "ωB97M-V": 89.2, "PBE0-D3(BJ)": 96.2, "r²SCAN-D4": 87.1, "ωB97M(2)": 91.9, "CCSD(T)": 91.7}, {"member": "Sn(iBu)4 (Z = iBu, isobutyl)", "ωB97M-V": 94.2, "PBE0-D3(BJ)": 99.9, "r²SCAN-D4": 90.4, "ωB97M(2)": 96.5}, {"member": "Sn(iBu)Cl3 (Z = Cl)", "ωB97M-V": 116.9, "PBE0-D3(BJ)": 126.3, "r²SCAN-D4": 117.9, "ωB97M(2)": 120.8, "CCSD(T)": 120.2}], "agreement": {"margin": 4.0, "all methods": {"on_each_member's_sign": {"agree": 4, "disagree": 0}, "on_each_pair's_order": {"agree": 4, "disagree": 0, "too_close_to_tell": 2}}, "PBE0-D3(BJ) against ωB97M-V": {"on_each_member's_sign": {"agree": 4, "disagree": 0}, "on_each_pair's_order": {"agree": 4, "disagree": 0, "too_close_to_tell": 2}, "mean_difference": 7.57, "mean_absolute_difference_as_percent_of_the_mean_size": 7.9, "mean_absolute_difference_in_changes_between_members_as_percent_of_their_mean_size": 12.1}, "r²SCAN-D4 against ωB97M-V": {"on_each_member's_sign": {"agree": 4, "disagree": 0}, "on_each_pair's_order": {"agree": 4, "disagree": 0, "too_close_to_tell": 2}, "mean_difference": -1.48, "mean_absolute_difference_as_percent_of_the_mean_size": 2.1, "mean_absolute_difference_in_changes_between_members_as_percent_of_their_mean_size": 15.3}, "ωB97M(2) against ωB97M-V": {"on_each_member's_sign": {"agree": 4, "disagree": 0}, "on_each_pair's_order": {"agree": 5, "disagree": 0, "too_close_to_tell": 1}, "mean_difference": 3.0, "mean_absolute_difference_as_percent_of_the_mean_size": 3.1, "mean_absolute_difference_in_changes_between_members_as_percent_of_their_mean_size": 5.1}, "CCSD(T) against ωB97M-V": {"on_each_member's_sign": {"agree": 3, "disagree": 0}, "on_each_pair's_order": {"agree": 3, "disagree": 0}, "mean_difference": 2.77, "mean_absolute_difference_as_percent_of_the_mean_size": 2.9, "mean_absolute_difference_in_changes_between_members_as_percent_of_their_mean_size": 2.5}}}, {"quantity": "the saddle point's enthalpy over the separate reactants at 298 K, in kJ/mol", "methods_and_checks": ["Single points, in Gaussian bases, on PBE0-D3(BJ) structures, with shared vibrational and spin–orbit terms. CCSD(T) is in a triple-zeta basis, with MP2's correction to quadruple zeta. A member may never have been made. The check that follows covers only the members that are marked as within it. A check on 9 measured activation energies (of β-hydride elimination from alkyls of B, Al and Ga, and of the decay of SiH4, Si2H6 and GeH4) missed its marks, as only 5 gave a saddle in PBE0. With ωB97M-V added for such saddles, 9 of the same cases give one, and ωB97M-V is off by a mean of 10 kJ/mol (6.3%), and most on Si2H6, whose saddle lies under its products. Its changes between like molecules are 83% off, and too few are clear for a verdict."], "members": [{"member": "SnH3(iBu) (Z = H)", "ωB97M-V": 310.0, "PBE0-D3(BJ)": 300.8, "r²SCAN-D4": 287.6, "ωB97M(2)": 316.9, "CCSD(T)": 316.7}, {"member": "SnMe3(iBu) (Z = Me)", "ωB97M-V": 295.5, "PBE0-D3(BJ)": 286.5, "r²SCAN-D4": 270.3, "ωB97M(2)": 299.7, "CCSD(T)": 299.3}, {"member": "Sn(iBu)4 (Z = iBu, isobutyl)", "ωB97M-V": 291.8, "PBE0-D3(BJ)": 282.2, "r²SCAN-D4": 265.7, "ωB97M(2)": 295.3}, {"member": "Sn(iBu)Cl3 (Z = Cl)", "ωB97M-V": 261.0, "PBE0-D3(BJ)": 254.0, "r²SCAN-D4": 240.4, "ωB97M(2)": 266.5, "CCSD(T)": 269.9}], "agreement": {"margin": 4.0, "all methods": {"on_each_member's_sign": {"agree": 4, "disagree": 0}, "on_each_pair's_order": {"agree": 5, "disagree": 0, "too_close_to_tell": 1}}, "PBE0-D3(BJ) against ωB97M-V": {"on_each_member's_sign": {"agree": 4, "disagree": 0}, "on_each_pair's_order": {"agree": 5, "disagree": 0, "too_close_to_tell": 1}, "mean_difference": -8.7, "mean_absolute_difference_as_percent_of_the_mean_size": 3.0, "mean_absolute_difference_in_changes_between_members_as_percent_of_their_mean_size": 5.3}, "r²SCAN-D4 against ωB97M-V": {"on_each_member's_sign": {"agree": 4, "disagree": 0}, "on_each_pair's_order": {"agree": 5, "disagree": 0, "too_close_to_tell": 1}, "mean_difference": -23.6, "mean_absolute_difference_as_percent_of_the_mean_size": 8.1, "mean_absolute_difference_in_changes_between_members_as_percent_of_their_mean_size": 12.8}, "ωB97M(2) against ωB97M-V": {"on_each_member's_sign": {"agree": 4, "disagree": 0}, "on_each_pair's_order": {"agree": 5, "disagree": 0, "too_close_to_tell": 1}, "mean_difference": 5.02, "mean_absolute_difference_as_percent_of_the_mean_size": 1.7, "mean_absolute_difference_in_changes_between_members_as_percent_of_their_mean_size": 7.6}, "CCSD(T) against ωB97M-V": {"on_each_member's_sign": {"agree": 3, "disagree": 0}, "on_each_pair's_order": {"agree": 3, "disagree": 0}, "mean_difference": 6.47, "mean_absolute_difference_as_percent_of_the_mean_size": 2.2, "mean_absolute_difference_in_changes_between_members_as_percent_of_their_mean_size": 10.4}}}]}